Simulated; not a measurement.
{"formula": "RhAg3Zn4", "space_group": "P4/mmm", "property": "optical response and colour of a metal", "method": {"name": "r²SCAN", "program": "dft", "known_error": "In our tests on 21 metals, its reflectance near 633 nm missed the measured one by 4 percentage points in the median, but by 19 to 28 in copper, TiN and AuAl₂, and in an earlier test by 38 in VN."}, "notes": ["The spectrum is that of independent particles, without local fields or spin–orbit coupling. The free electrons' damping isn't calculated, but taken as 0.1 eV. The transitions between bands are smeared by 0.1 eV, and their lifetimes, which would smooth peaks and dips, are left out.", "A reflectance is a flat surface's at normal incidence, and the colour is that of its mirror reflection in daylight. They and ε are means over polarisations. The film is free-standing and has that mean ε, and the sunlight is AM1.5G. The sphere is far smaller than the wavelength, and a value for a range is a mean over photon energy. The dip is the lowest clear local minimum from 390 to 750 nm, and its place is only rough.", "r²SCAN puts the filled d bands of Ag too high, so any transitions from them begin too low, in a true metal by some tenths of an eV.", "The lowest plasmon is taken as the first energy at which ε₁ rises through zero with an ε₂ under 2, or under 5 if that zero is sharp. The strongest peak of energy loss can lie far higher. Over 8 eV ε₁ often grazes zero, so the plasmon can be many eV wide, and another zero could have counted. Its energy hasn't been tested against measurement."], "values": {"unscreened_plasma_energy_of_free_electrons_eV": 6.91, "least_unscreened_plasma_energy_over_polarisations_eV": 6.01, "polarisation_of_plasmon_and_onset": "across c", "lowest_plasmon_eV": 11.29, "interband_onset_eV": null, "reflectance_percent": {"450 nm": 53, "550 nm": 68, "633 nm": 77, "650 nm": 78}, "permittivity_at_633_nm": {"ε1": -14, "ε2": 9.8}, "dip_in_reflectance": {"wavelength_nm": 470, "reflectance_percent": 50}, "interband_ε2": {"0.5 eV": 89, "0.75 eV": 51, "1 eV": 33, "1.25 eV": 21, "1.5 eV": 16, "2 eV": 8.8, "3 eV": 8.0, "5 eV": 5.6}, "plasmonic_quality_−ε1/ε2_at_633_nm": 1.5, "colour_CIELAB": {"L*": 86, "a*": 1, "b*": 14, "C*": 14}, "sunlight_absorbed_by_an_opaque_piece_percent": 25, "daylight_through_a_10_nm_film_percent": 38, "width_of_hyperbolic_range_eV": 0.0, "absorption_of_a_small_sphere_in_water_um2_per_um3": {"400 to 700 nm": 25, "700 to 1350 nm": 2.6}, "mean_interband_ε2_from_800_to_2500_nm": 38}, "structure": {"cell": {"a": 3.049, "c": 12.849}, "sites": [["Rh", "1a", 0, 0, 0], ["Ag", "1b", 0, 0, 0.5], ["Ag", "2g", 0, 0, 0.2406], ["Zn", "2h", 0.5, 0.5, 0.1094], ["Zn", "2h", 0.5, 0.5, 0.3706]], "relaxed_in": "r²SCAN", "starting_structure": "a calculated one from the Alexandria database"}, "ground_state": {"method": "r²SCAN", "program": "dft", "energy_above_hull_meV_per_atom": 48, "magnetic_order": "none"}, "notes_on_the_results": {"notes": ["The free electrons' plasma energy is 6.91 eV (7.3 across c and 6.0 along c). The plasmon is given for light polarised across c, where the crystal conducts best. With the transitions between bands, the lowest plasmon lies at 11.29 eV, where that polarisation's ε₁ rises through zero and ε₂, with the free electrons' part, is 1.9.", "Up to 8 eV, the mean ε₂ of the transitions between bands has a local peak of 9.4 at 2.8 eV. For light polarised across c, the ε₂ of the transitions between bands is already over 1 at 0.3 eV, the lowest energy that is looked at, so no onset is given. A clear window, in which it stays under 1 just above the plasmon, is looked for only where the plasmon lies under 5 eV.", "At 633 nm, depending on the polarisation, it reflects 77% across c and 75% along c, a contrast of 3 points by the unrounded values.", "Between 0.5 and 5 eV, a small sphere of it in water absorbs with its most prominent peak at 2.56 eV, where its cross-section for each volume is 38 μm² per μm³ and ε is −4.0 + 6.3i for the polarisation that absorbs most. By 5 eV that cross-section has risen further, to 91. The sphere's plasmon needs ε₁ near −3.5 and a small ε₂.", "From 7.21 eV to 8 eV, the highest that is looked at, ε₁ is negative for one polarisation and positive for another. But to count as hyperbolic it has to be larger in size than ε₂ in both, and no such range is 0.05 eV wide. Within that stretch it comes nearest at 7.53 eV, where ε is −0.15 + 3.1i across c and 0.14 + 2.9i along c."]}, "run_times": {"this_property": ["r²SCAN single point with independent-particle optics (8 atoms, 484 k-points, 242-point k-mesh for the optics, 105 bands, k·p interpolation between the k-points): 52 s on 4 vCPUs (AMD EPYC)."]}}